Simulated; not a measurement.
{"formula": "BaPd3Sn", "space_group": "Imma", "property": "electric field gradients and quadrupole couplings", "method": {"name": "r²SCAN", "program": "our DFT code", "known_error": "In our tests on 74 crystals, 83 quadrupole couplings of various elements lay typically 10% from the measured ones, and within 25% four times in five, though small ones can be far off."}, "notes": ["The gradients are for atoms at rest. Vzz is the tensor's principal value of largest size. A coupling is the size of eQVzz/h, for the isotope's tabulated quadrupole moment Q (Stone, IAEA, INDC(NDS)-0833, 2021). A site's number counts its element's sites in the structure's order.", "Spin–orbit coupling is left out, which can move the gradients at and beside Sn. In our tests it moved some heavy elements' by next to nothing, and Bi's in Bi₂Se₃ by over half."], "caution": "Some of these results are doubtful; see the notes after them.", "values": {"sites": {"Ba": {"Vzz_1e21_V_per_m2": 3.38, "asymmetry": 0.1, "Vzz_axis": "along c (towards a neighbouring Pd)", "isotope": "137Ba", "quadrupole_coupling_size_MHz": 19.3, "highest_NQR_line_MHz": 9.66}, "Pd1": {"Vzz_1e21_V_per_m2": -7.23, "asymmetry": 0.21, "isotope": "105Pd", "quadrupole_coupling_size_MHz": 115, "highest_NQR_line_MHz": 34.3}, "Pd2": {"Vzz_1e21_V_per_m2": -8.33, "asymmetry": 0.22, "isotope": "105Pd", "quadrupole_coupling_size_MHz": 133, "highest_NQR_line_MHz": 39.5}, "Sn": {"Vzz_1e21_V_per_m2": -18.3, "asymmetry": 0.2}}}, "structure": {"cell": {"a": 5.75, "b": 9.518, "c": 8.79}, "sites": [["Ba", "4e", 0, 0.25, 0.4532], ["Pd", "4e", 0, 0.25, 0.8608], ["Pd", "8g", 0.25, 0.5287, 0.25], ["Sn", "4a", 0, 0, 0]], "relaxed_in": "r²SCAN", "starting_structure": "a calculated one from the Alexandria database"}, "ground_state": {"method": "r²SCAN", "program": "our DFT code", "energy_above_hull_meV_per_atom": 35, "magnetic_order": "none"}, "notes_on_the_results": {"notes": ["The gradient at Pd1 and Pd2 is what is left of large parts that cancel. In our repeats of gradients over 0.3 × 10²¹ V/m² that passed our other checks, our DFT code's and VASP's sizes differed by over a quarter at 3 of 36 sites of Pd and 12 of 55 of Pt.", "At Pd1, Pd2 and Sn, a coarser mesh of k-points may change the gradient by up to a quarter, or by 0.04 × 10²¹ V/m² where it is small."]}, "run_times": {"this_property": ["Our DFT code, r²SCAN single point with electric field gradients, 2 runs (10 atoms): 12 s (768 k-points) and 28 s (2,048 k-points) on 16 vCPUs (AMD EPYC)."]}}